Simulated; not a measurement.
{"series": "A surface atom takes its neighbour's end group and leaves with two (the surface: Si(100)-(2×1), with one Cl on each dimer atom; the site: 1; the atom's end groups: Cl; the atom's bonds to the solid: 3; the group that moves: Cl)", "what_changes": "the reacting element", "about": "These values are gathered from the members' own records, and the series may have further members that aren't given here. A pair of members is compared in the methods that have both. The methods disagree on it if two put it in opposite orders, each by more than any stated margin, and it's otherwise too close to tell if one is within that margin. Signs are counted likewise. A percentage is null where the mean size is within the margin. Agreement between methods doesn't show that they're right.", "quantities": [{"quantity": "the largest rise on the whole way from the reactants to the products, any desorption included, in eV", "methods_and_checks": ["Plane-wave PAW DFT on slabs in VASP 6.6.1, with no zero-point terms. A learned potential proposed the structures, r²SCAN+rVV10 converged them, and any other method is a single point on those. Against seven measured activation energies of eliminations from silanes, halodisilanes and germanes in the gas, r²SCAN+rVV10 with zero-point terms was off by 0.18 eV on average (8%), and missed our mark on the changes between like reactions (0.28 eV off, or about 100% of their mean size). On those molecules ωB97M-V (7%) and CCSD(T) (5%) met our marks. Taking SiF₂, SiCl₂, GeCl₂ or GeBr₂ out of a whole dimer on a perfect (100) terrace needed about twice the energy that their measured desorption temperatures imply (2.1 eV or 93% more, for an assumed prefactor of 10¹⁴ per second), which missed our mark, so a real face probably loses them by another route. These checks, and any counts of repeated searches, are from calculations in our DFT code, another code. The quickest 26 of 28 steps that were searched afresh in both codes had the same sort of outcome, though in one a search found only a part of the path. Their r²SCAN+rVV10 barriers and other energies differed by a mean 0.018 eV (under 2%), and by at most 0.05 eV but for two reaction energies (0.13 and 0.28 eV), whose searches probably found different products. The other 2 weren't compared. RPBE has no dispersion term, so can put a state that dispersion binds, as it does a large adsorbed molecule, far too high. The methods' agreement is therefore also counted without it."], "members": [{"member": "C", "note": "Its own record lists a doubt.", "r²SCAN+rVV10": 7.42, "HSE06-D3(BJ)": 7.45, "rev-vdW-DF2": 6.85, "RPBE": 5.84}, {"member": "Sn", "note": "Its own record lists a doubt.", "r²SCAN+rVV10": 4.59, "HSE06-D3(BJ)": 4.87, "rev-vdW-DF2": 3.85, "RPBE": 3.34}], "agreement": {"margin": 0.03, "all methods but RPBE": {"on_each_member's_sign": {"agree": 2, "disagree": 0}, "on_each_pair's_order": {"agree": 1, "disagree": 0}}, "all methods": {"on_each_member's_sign": {"agree": 2, "disagree": 0}, "on_each_pair's_order": {"agree": 1, "disagree": 0}}, "HSE06-D3(BJ) against r²SCAN+rVV10": {"on_each_member's_sign": {"agree": 2, "disagree": 0}, "on_each_pair's_order": {"agree": 1, "disagree": 0}, "mean_difference": 0.155, "mean_absolute_difference_as_percent_of_the_mean_size": 2.6, "mean_absolute_difference_in_changes_between_members_as_percent_of_their_mean_size": 8.8}, "rev-vdW-DF2 against r²SCAN+rVV10": {"on_each_member's_sign": {"agree": 2, "disagree": 0}, "on_each_pair's_order": {"agree": 1, "disagree": 0}, "mean_difference": -0.655, "mean_absolute_difference_as_percent_of_the_mean_size": 10.9, "mean_absolute_difference_in_changes_between_members_as_percent_of_their_mean_size": 6.0}, "RPBE against r²SCAN+rVV10": {"on_each_member's_sign": {"agree": 2, "disagree": 0}, "on_each_pair's_order": {"agree": 1, "disagree": 0}, "mean_difference": -1.42, "mean_absolute_difference_as_percent_of_the_mean_size": 23.6, "mean_absolute_difference_in_changes_between_members_as_percent_of_their_mean_size": 11.7}}}, {"quantity": "the reaction energy, in eV", "methods_and_checks": ["Plane-wave PAW DFT on slabs in VASP 6.6.1, with no zero-point terms. A learned potential proposed the structures, r²SCAN+rVV10 converged them, and any other method is a single point on those. Against seven measured activation energies of eliminations from silanes, halodisilanes and germanes in the gas, r²SCAN+rVV10 with zero-point terms was off by 0.18 eV on average (8%), and missed our mark on the changes between like reactions (0.28 eV off, or about 100% of their mean size). On those molecules ωB97M-V (7%) and CCSD(T) (5%) met our marks. Taking SiF₂, SiCl₂, GeCl₂ or GeBr₂ out of a whole dimer on a perfect (100) terrace needed about twice the energy that their measured desorption temperatures imply (2.1 eV or 93% more, for an assumed prefactor of 10¹⁴ per second), which missed our mark, so a real face probably loses them by another route. These checks, and any counts of repeated searches, are from calculations in our DFT code, another code. The quickest 26 of 28 steps that were searched afresh in both codes had the same sort of outcome, though in one a search found only a part of the path. Their r²SCAN+rVV10 barriers and other energies differed by a mean 0.018 eV (under 2%), and by at most 0.05 eV but for two reaction energies (0.13 and 0.28 eV), whose searches probably found different products. The other 2 weren't compared. RPBE has no dispersion term, so can put a state that dispersion binds, as it does a large adsorbed molecule, far too high. The methods' agreement is therefore also counted without it."], "members": [{"member": "C", "note": "Its own record lists a doubt.", "r²SCAN+rVV10": 7.42, "HSE06-D3(BJ)": 7.45, "rev-vdW-DF2": 6.85, "RPBE": 5.84}, {"member": "Sn", "note": "Its own record lists a doubt.", "r²SCAN+rVV10": 4.59, "HSE06-D3(BJ)": 4.87, "rev-vdW-DF2": 3.85, "RPBE": 2.81}], "agreement": {"margin": 0.03, "all methods but RPBE": {"on_each_member's_sign": {"agree": 2, "disagree": 0}, "on_each_pair's_order": {"agree": 1, "disagree": 0}}, "all methods": {"on_each_member's_sign": {"agree": 2, "disagree": 0}, "on_each_pair's_order": {"agree": 1, "disagree": 0}}, "HSE06-D3(BJ) against r²SCAN+rVV10": {"on_each_member's_sign": {"agree": 2, "disagree": 0}, "on_each_pair's_order": {"agree": 1, "disagree": 0}, "mean_difference": 0.155, "mean_absolute_difference_as_percent_of_the_mean_size": 2.6, "mean_absolute_difference_in_changes_between_members_as_percent_of_their_mean_size": 8.8}, "rev-vdW-DF2 against r²SCAN+rVV10": {"on_each_member's_sign": {"agree": 2, "disagree": 0}, "on_each_pair's_order": {"agree": 1, "disagree": 0}, "mean_difference": -0.655, "mean_absolute_difference_as_percent_of_the_mean_size": 10.9, "mean_absolute_difference_in_changes_between_members_as_percent_of_their_mean_size": 6.0}, "RPBE against r²SCAN+rVV10": {"on_each_member's_sign": {"agree": 2, "disagree": 0}, "on_each_pair's_order": {"agree": 1, "disagree": 0}, "mean_difference": -1.68, "mean_absolute_difference_as_percent_of_the_mean_size": 28.0, "mean_absolute_difference_in_changes_between_members_as_percent_of_their_mean_size": 7.1}}}]}